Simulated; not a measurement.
{"material": "amorphous In₅₁Si₂₆Sn₂₃ oxide", "nominal_atomic_percent": {"In": 18.58, "O": 63.57, "Si": 9.47, "Sn": 8.38}, "how_its_cells_were_made": "The learned potential PET-MAD-S 1.6 cooled 6 melts of about 97 atoms (starting temperature 3400 to 4200 K) at 74 to 92 K/ps, with its pressure corrected to DFT's, to 45% of their starting temperature, and then to 300 K in a few ps. VASP, in r²SCAN+rVV10 without spin, then relaxed each glass's atoms and volume at 0 K. Springs kept the hot anions from pairing. So fast a quench leaves more disorder than a real glass has, and the composition may really crystallise or unmix.", "cell": "Number 5 of 6. One cell's values scatter about the glass's.", "atoms_in_the_cell": {"In": 18, "O": 61, "Si": 9, "Sn": 8}, "structure": {"method": "A learned potential's quench, last relaxed in r²SCAN+rVV10 by our DFT code.", "cubic_cell_side_angstrom": 10.799, "positions_angstrom": {"In": [[3.78, 9.44, 9.08], [0.84, 9.0, 6.9], [6.32, 1.2, 7.39], [3.62, 5.73, 3.69], [7.02, 10.19, 10.57], [7.18, 4.57, 0.87], [0.4, 5.25, 1.46], [3.25, 6.35, 7.04], [2.66, 1.03, 6.85], [10.12, 1.84, 1.15], [9.08, 4.02, 6.33], [8.11, 7.8, 8.19], [6.01, 7.98, 2.39], [1.56, 9.85, 3.72], [4.84, 2.07, 10.17], [8.73, 6.54, 3.42], [1.36, 0.56, 9.82], [5.42, 6.87, 10.04]], "O": [[8.18, 5.22, 5.0], [6.94, 3.42, 2.57], [0.01, 7.36, 0.91], [3.58, 0.42, 10.01], [6.77, 4.71, 7.22], [5.84, 6.18, 1.17], [8.51, 8.97, 9.88], [2.15, 5.7, 5.15], [2.36, 5.96, 1.76], [1.5, 10.57, 5.59], [4.97, 2.84, 7.99], [9.85, 6.91, 9.09], [7.45, 6.41, 9.79], [5.25, 9.49, 4.14], [0.62, 9.51, 10.42], [5.6, 9.74, 1.35], [3.07, 3.32, 10.61], [9.77, 1.11, 3.25], [3.2, 2.58, 5.7], [8.57, 9.15, 4.38], [5.36, 1.95, 4.23], [4.65, 0.06, 6.9], [10.73, 6.02, 3.59], [6.98, 0.65, 3.0], [8.17, 8.26, 1.88], [9.48, 8.9, 6.9], [4.57, 1.77, 1.48], [1.81, 2.26, 8.58], [10.45, 2.86, 5.3], [7.96, 2.28, 4.77], [4.72, 5.6, 8.49], [1.3, 0.97, 1.08], [0.92, 8.02, 4.96], [8.97, 5.67, 1.44], [4.59, 6.87, 5.42], [4.01, 7.51, 2.67], [1.95, 10.27, 8.13], [3.52, 7.66, 10.67], [9.76, 4.16, 8.25], [6.17, 3.9, 9.9], [8.68, 3.22, 0.26], [1.53, 7.27, 7.85], [6.69, 1.13, 9.51], [10.22, 1.41, 9.82], [0.74, 3.3, 1.96], [3.36, 3.56, 3.22], [5.8, 8.85, 9.37], [6.79, 7.59, 6.62], [3.92, 8.35, 7.34], [0.83, 4.59, 10.12], [10.69, 9.57, 2.38], [6.74, 6.81, 3.82], [7.16, 10.19, 6.44], [10.58, 5.86, 6.28], [5.0, 4.44, 4.85], [8.08, 2.29, 7.42], [8.62, 0.25, 0.94], [2.98, 0.53, 3.15], [9.51, 0.4, 5.74], [2.06, 8.7, 1.78], [2.21, 4.72, 8.1]], "Si": [[6.89, 2.21, 3.55], [9.53, 1.69, 4.76], [0.59, 8.89, 1.05], [3.02, 7.4, 1.38], [5.68, 4.27, 8.36], [0.68, 6.38, 5.01], [2.03, 3.68, 9.37], [8.65, 9.84, 5.86], [4.17, 3.06, 4.58]], "Sn": [[6.37, 5.86, 5.57], [5.33, 9.01, 6.09], [2.57, 2.31, 1.79], [8.83, 2.61, 9.21], [8.72, 10.16, 2.66], [0.34, 5.68, 8.32], [8.93, 7.29, 0.11], [4.92, 0.2, 2.78]]}}, "density": {"method": "The volume that VASP's r²SCAN+rVV10 gave after the learned potential's quench.", "known_error": "It was 4% from the measured density (root mean square) in 45 oxide glasses and dense films.", "g_per_cm3": 5.6}, "thermal_conductivity": {"method": "Calculated by the harmonic theory of Allen and Feldman, in r²SCAN+rVV10 without spin, by our plane-wave PAW DFT code. That relaxed the cell's atoms again at its volume, to 0.003 eV/Å, and found its force constants by perturbation theory, at 500 eV and Γ. They were interpolated to 4×4×4 wavevectors, with the long-ranged forces of the Born charges. A mode's diffusivity sums its couplings to the others by the heat flux, and we gave that sum's delta function a Gaussian's standard deviation of 1.2 meV, which is four spacings of the lower half of the modes. The modes have Bose–Einstein statistics, and the structure is frozen at every temperature. Anharmonicity, the long free paths of sound waves, any electrons' heat and a film's interfaces are left out.", "known_error": "It usually reads low, and it failed its check on films. For about 55 bulk oxide glasses at room temperature, it gave a median 0.8 of the measured value, and 0.65 to 1.1 for eight in ten. About a quarter of those were measured as diffusivities, which we multiplied by our own heat capacities. For 19 oxide and nitride films the median was 0.8 too, but that range was 0.5 to 1.6, and it predicted the changes between one laboratory's films no better than assuming none. In–Zn and In–Ga–Zn oxides read 0.45 to 0.75, and no oxide of Hf or Zr could be checked. Other temperatures are nearly unchecked, and the cold values can be much lower still, as Si₃N₄'s was at 100 K.", "at_300_k_w_per_m_k": 0.649, "along_x_y_and_z_at_300_k_w_per_m_k": [0.66, 0.637, 0.651], "by_temperature_w_per_m_k": {"100 K": 0.382, "150 K": 0.492, "200 K": 0.565, "250 K": 0.614, "300 K": 0.649, "400 K": 0.693, "500 K": 0.718, "600 K": 0.733}}, "dielectric_response": {"method": "Perturbation theory in r²SCAN+rVV10 by our DFT code, on a shifted 2×2×2 mesh, with the ions' part from the harmonic modes at Γ. One soft mode can dominate that part in a cell.", "known_error": "These weren't themselves checked against measurements. In 356 oxide cells both constants were a median 2% above those of a method in VASP, whose static constant erred by about 25% against measured oxides. That one was 1.6 to 1.8 times too high for five of nine films with much La or Zr, and only 0.4 to 0.6 of the four highest measured constants, those of Nb₂O₅, SrTa₂O₆, LaLuO₃ and a bismuth borate.", "electronic_dielectric_constant": 3.69, "static_dielectric_constant": 11.4, "mean_born_charges_e": {"In": 3.25, "O": -1.96, "Si": 3.28, "Sn": 3.96}}, "run_times": ["r²SCAN+rVV10 relaxation, perturbation theory with a field and Allen–Feldman sums in our DFT code (96 atoms): 589 s on 16 vCPUs (AMD EPYC)."]}